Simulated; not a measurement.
{"formula": "NaInO2", "space_group": "R-3m", "property": "the gap in a hybrid made for molecules, with unscreened exchange at long range", "method": {"name": "a long-range corrected hybrid, starting from the crystal as relaxed in r²SCAN", "program": "dft", "settings": {"hybrid": "LC-wPBE"}, "run_in": "LC-ωPBE", "as_run": ["The DFT code calculated the crystal as relaxed in r²SCAN, with no atom moved, in LC-ωPBE, which has no exact exchange at short range and 100% at long range, on PBE."], "in_general": "CAM-B3LYP (Yanai et al., 2004) and LC-ωPBE (Vydrov and Scuseria, 2006) lack a crystal's screening. Spin–orbit coupling and zero-point motion are left out. Allowing for those, in our tests CAM-B3LYP's gaps were 1 to 3 eV too wide in semiconductors and main-group oxides, and LC-ωPBE's 4 to 5, reaching 5 and 7 with partly filled d shells. CAM-B3LYP was within about 1 eV in alkali halides and alkaline-earth fluorides. The DFT code gives the levels and the moments. Our own scripts find the band edges, taking levels between the k-mesh's points from a like hybrid of shorter range."}, "notes": ["The DFT code calculated the crystal as relaxed in r²SCAN, with no atom moved, in LC-ωPBE, which has no exact exchange at short range and 100% at long range, on PBE."], "structure": {"cell": {"a": 3.241, "c": 16.317}, "sites": [["Na", "3a", 0, 0, 0], ["In", "3b", 0, 0, 0.5], ["O", "6c", 0, 0, 0.2381]], "relaxed_in": "r²SCAN", "starting_structure": "a calculated one from the Materials Project"}, "values": {"band_gap_by_LC-ωPBE_in_eV": 8.91}, "notes_on_the_results": {"notes": ["Band gap (LC-ωPBE): 8.91 eV, indirect, from the zone-boundary point k = (0, 0, 1.5) to Γ. The least direct gap is 9.02 eV, at Γ. r²SCAN's own gap is 2.69 eV, and its least direct gap is 2.77 eV. Here k is in the reciprocal axes of the conventional cell."]}, "run_times": {"this_calculation": ["LC-ωPBE single point (4 atoms, 196 k-points): 7 s on 16 vCPUs (AMD EPYC).", "The DFT code, double-range-separated hybrid single point with band energies (4 atoms, 196 k-points, bands at 3 k-points): 13 s on 16 vCPUs (AMD EPYC).", "Together these used 5.3 vCPU-minutes."]}}